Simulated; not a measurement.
{"formula": "Mn2Fe4Ga2C", "space_group": "P4/mmm", "property": "optical response and colour of a metal", "method": {"name": "r²SCAN", "program": "dft", "known_error": "In our tests on 21 metals, its reflectance near 633 nm missed the measured one by 4 percentage points in the median, but by 19 to 28 in copper, TiN and AuAl₂, and in an earlier test by 38 in VN."}, "notes": ["The spectrum is that of independent particles, without local fields or spin–orbit coupling. The free electrons' damping isn't calculated, but taken as 0.1 eV. The transitions between bands are smeared by 0.1 eV, and their lifetimes, which would smooth peaks and dips, are left out.", "A reflectance is a flat surface's at normal incidence, and the colour is that of its mirror reflection in daylight. They and ε are means over polarisations. The film is free-standing and has that mean ε, and the sunlight is AM1.5G. The sphere is far smaller than the wavelength, and a value for a range is a mean over photon energy.", "These are the figures of the magnetic order that is given, and can change much with that order. The plasma energy and colour can be far off if the moments are false.", "The lowest plasmon is taken as the first energy at which ε₁ rises through zero with an ε₂ under 2, or under 5 if that zero is sharp. The strongest peak of energy loss can lie far higher. Over 8 eV ε₁ often grazes zero, so the plasmon can be many eV wide, and another zero could have counted. Its energy hasn't been tested against measurement.", "The remaining notes are on the crystal's structure and ground state.", "r²SCAN puts the magnetic metals Cr, Fe and Co too low in energy beside many of their compounds, so one that has been made can seem unstable, most of all where that element is among its competing phases.", "r²SCAN can give a metal moments that are too large, or that the real one lacks, and can choose the wrong order."], "values": {"unscreened_plasma_energy_of_free_electrons_eV": 4.1, "least_unscreened_plasma_energy_over_polarisations_eV": 3.76, "polarisation_of_plasmon_and_onset": "across c", "lowest_plasmon_eV": 17.06, "interband_onset_eV": null, "reflectance_percent": {"450 nm": 45, "550 nm": 53, "633 nm": 56, "650 nm": 57}, "permittivity_at_633_nm": {"ε1": -2.2, "ε2": 21}, "interband_ε2": {"0.5 eV": 49, "0.75 eV": 38, "1 eV": 28, "1.25 eV": 24, "1.5 eV": 25, "2 eV": 20, "3 eV": 12, "5 eV": 9.4}, "plasmonic_quality_−ε1/ε2_at_633_nm": 0.11, "colour_CIELAB": {"L*": 78, "a*": 0, "b*": 7, "C*": 7}, "sunlight_absorbed_by_an_opaque_piece_percent": 43, "daylight_through_a_10_nm_film_percent": 26, "width_of_hyperbolic_range_eV": 0.0, "absorption_of_a_small_sphere_in_water_um2_per_um3": {"400 to 700 nm": 17, "700 to 1350 nm": 5.4}, "mean_interband_ε2_from_800_to_2500_nm": 31}, "structure": {"cell": {"a": 4.016, "c": 6.741}, "sites": [["Mn", "2e", 0, 0.5, 0.5], ["Fe", "2f", 0, 0.5, 0], ["Fe", "2g", 0, 0, 0.2147], ["Ga", "2h", 0.5, 0.5, 0.2347], ["C", "1b", 0, 0, 0.5]], "relaxed_in": "r²SCAN", "starting_structure": "a calculated one, made by putting other elements into a structure from the Materials Project or the Crystallography Open Database and relaxing it with the learned potential PET-OMat"}, "ground_state": {"method": "r²SCAN", "program": "dft", "energy_above_hull_meV_per_atom": 42, "magnetic_order": "ferromagnetic"}, "notes_on_the_results": {"notes": ["The free electrons' plasma energy is 4.10 eV (4.3 across c and 3.8 along c). The plasmon is given for light polarised across c, where the crystal conducts best. That polarisation's ε₁ first rises through zero at 1.31 eV, but with an ε₂ of 22 that is too damped to count as a plasmon. The lowest zero that is sharp, or has little loss, is the plasmon at 17.06 eV.", "For light polarised across c, the ε₂ of the transitions between bands is already over 1 at 0.3 eV, the lowest energy that is looked at, so no onset is given. A clear window, in which it stays under 1 just above the plasmon, is looked for only where the plasmon lies under 5 eV.", "At 633 nm, depending on the polarisation, it reflects 55% across c and 60% along c, a contrast of 5 points.", "The absorption of a small sphere of it in water has no strong, clear peak between 0.5 and 5 eV, but rises to 50 μm² per μm³ by 5 eV. The sphere's plasmon needs ε₁ near −3.5 and a small ε₂.", "From 4.85 eV to 5.52 eV, ε₁ is negative for one polarisation and positive for another, and that is the widest of several such stretches. But to count as hyperbolic it has to be larger in size than ε₂ in both, and no such range is 0.05 eV wide. Within that stretch it comes nearest at 5.32 eV, where ε is −0.61 + 9.0i across c and 0.92 + 9.3i along c."]}, "run_times": {"this_property": ["r²SCAN single point with independent-particle optics (9 atoms, 784 k-points, 196-point k-mesh for the optics, 138 bands, k·p interpolation between the k-points, spin-polarised): 1.9 min on 4 vCPUs (AMD EPYC)."]}}